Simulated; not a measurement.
{"reaction": "AsH2(vinyl) → AsH + C2H4", "what": "Reductive elimination of H–vinyl from vinylarsine, in the gas", "ligands": {"vinyl": "vinyl"}, "about": "Each species is calculated as one uncharged molecule in vacuum, in its lowest form found, whatever its form in a real solid, liquid or vapour. Molecules are chosen to fill series, and some have never been made.", "series": ["Reductive elimination of H–vinyl from MH2(vinyl), in the gas", "Reductive elimination of H–X from AsH2X, in the gas"], "method": {"program": "The DFT code, in Gaussian basis sets, with all electrons and scalar relativity (X2C).", "structures": "Shapes, conformers and spins were searched with the learned potential OrbMol-v2. The lowest few of each spin were then relaxed in PBE0-D3(BJ), which also gave the harmonic vibrations. That used x2c-TZVPPall on C and H, and the energies' basis on other atoms.", "energies": "Single points on those structures, each with a search for lower electronic states, in x2c-TZVPPall (quadruple zeta from K on) with added diffuse functions, and with no counterpoise correction. Open shells are unrestricted, and so is a singlet where that lowers it. Each species has the spin that is lowest in ωB97M-V, which is the main method. ωB97M(2) is a double hybrid.", "CCSD(T)": "On restricted Hartree–Fock orbitals, in x2c-TZVPPall, plus MP2's change on going to x2c-QZVPPall with added diffuse functions. Hf to Hg instead have cc-pwCVTZ-PP and cc-pwCVQZ-PP, with core potentials. The valence is correlated, with any shells just under it, and the rest is frozen. It isn't extrapolated to a complete basis.", "thermal_terms": "An ideal gas at 1 bar, of rigid rotors with PBE0-D3(BJ)'s unscaled harmonic vibrations. The entropy of modes under about 100 cm⁻¹ is damped by Grimme's formula. Only one conformer counts, so entropies and free energies of floppy molecules are rough. All the methods share these terms, and the spin–orbit shift.", "charges_and_bond_orders": "Intrinsic charges and spin populations come from the DFT code's own form of intrinsic atomic orbitals, and bond orders are Wiberg–Mayer indices in similar orbitals.", "spin_orbit_coupling": "Only degenerate radicals' first-order lowering is counted, from their PBE0 orbitals, or for a free atom from the DFT code's built-in PBE atom."}, "check_against_measurements": "This reaction counts as unchecked, as the check had too few cases like it. On 16 measured enthalpies of reductive elimination (of H2, CH4, SiH4 or a halogen, mostly from groups 13 and 14), ωB97M-V is off by a mean of 11 kJ/mol (3.7%), and passes the marks that were set beforehand.", "check_of_the_search": "Of 139 random reactions that were searched again, with 2.5 times the effort and other random starts, 0 of 263 species and 2 of 32 saddles came out over 4 kJ/mol lower. The largest fall in a barrier was 41 kJ/mol (13%). The reaction enthalpies moved by a mean of 0.1 kJ/mol (0.04%). That leaves out 1 whose repeat hadn't ended.", "doubts": ["Some of these results are doubtful; see the notes after them."], "products_less_reactants": {"enthalpy_at_298_K_kJ_per_mol": {"ωB97M-V": 124.2, "PBE0-D3(BJ)": 131.6, "r²SCAN-D4": 127.9, "ωB97M(2)": 132.6, "CCSD(T)": 124.4}, "agreement": "The 5 values agree on its sign. They span 8 kJ/mol, or 7% of ωB97M-V's.", "its_parts_kJ_per_mol": {"ωB97M-V electronic energy": 124.4, "spin–orbit shift": -0.7, "PBE0-D3(BJ) zero-point energy": -4.4, "heating to 298 K": 5.0}, "PBE0-D3(BJ)_entropy_at_298_K_J_per_mol_K": 133, "ωB97M-V_Gibbs_energy_at_1_bar_kJ_per_mol": {"298 K": 85, "500 K": 58, "700 K": 31}, "D3(BJ)_dispersion's_part_of_PBE0's_value_kJ_per_mol": 6.7}, "barrier": {"path": "One step, in the reactant's spin, in which a hydrogen moves from the centre to the ligand, which leaves. No other mechanism was searched, and one may be faster. No saddle in the product's spin was searched, nor the crossing to it, so the real rate may be higher or lower by powers of ten.", "search": "It's the lowest found in 24 tries with the learned potential OrbMol-v2, refined in PBE0-D3(BJ). It was followed downhill to both sides in PBE0-D3(BJ) too.", "check_against_measurements": "This reaction counts as unchecked, as the check had too few cases like it. A check on 9 measured activation energies (of β-hydride elimination from alkyls of B, Al and Ga, and of the decay of SiH4, Si2H6 and GeH4) missed its marks, as only 5 gave a saddle in PBE0. With ωB97M-V added for such saddles, 9 of the same cases give one, and ωB97M-V is off by a mean of 10 kJ/mol (6.3%), and most on Si2H6, whose saddle lies under its products. Its changes between like molecules are 83% off, and too few are clear for a verdict.", "notes": ["The saddle is a singlet, and leads to products of that spin or to their complex. Reaching the triplet product needs a change of spin, and a saddle in that spin may lie lower."], "from_the_separate_reactants_to_the_saddle_without_tunnelling": {"enthalpy_at_298_K_kJ_per_mol": {"ωB97M-V": 182.0, "PBE0-D3(BJ)": 160.8, "r²SCAN-D4": 151.6, "ωB97M(2)": 187.2, "CCSD(T)": 168.2}, "agreement": "The 5 values agree on its sign. They span 36 kJ/mol, or 20% of ωB97M-V's.", "its_parts_kJ_per_mol": {"ωB97M-V electronic energy": 188.6, "spin–orbit shift": 0.0, "PBE0-D3(BJ) zero-point energy": -6.0, "heating to 298 K": -0.5}, "PBE0-D3(BJ)_entropy_at_298_K_J_per_mol_K": 2, "ωB97M-V_Gibbs_energy_at_1_bar_kJ_per_mol": {"298 K": 181, "500 K": 181, "700 K": 181}, "D3(BJ)_dispersion's_part_of_PBE0's_value_kJ_per_mol": 0.4}, "saddle_in_PBE0-D3(BJ)": {"imaginary_wavenumber_cm⁻¹": 986, "breaking": [{"bond": "As–H", "length_Å": 1.886, "order": 0.24}, {"bond": "As–C", "length_Å": 2.023, "order": 0.84}], "forming": [{"bond": "C–H", "length_Å": 1.177, "order": 0.68}], "moving_hydrogen's_intrinsic_charge_e": 0.22, "centre's_intrinsic_charge_e": 0.02, "atoms_Å": "As 0.000 0.000 0.000; H 0.452 1.381 0.455; H 0.046 -0.309 1.860; C -1.733 -1.389 2.028; C -1.112 -0.206 1.677; H -2.632 -1.390 2.629; H -1.345 -2.345 1.700; H -1.498 0.723 2.079"}}, "rates": {"method": "Transition-state theory for this one path, with no tunnelling or recrossing. It's capped where the step or its reverse would outrun the collisions of hard spheres 5 Å across. No saddle in the product's spin was searched, nor the crossing to it, so the real rate may be higher or lower by powers of ten. It's the forward rate alone, in the high-pressure limit, so a small molecule at a reactor's pressure can be far slower, and a surface far faster. The rates aren't checked against measurements, and an error of 10 kJ/mol changes one 8-fold at 300 °C. The methods share their entropies, whose error can be tenfold too, and isn't in the spread.", "200 °C": {"log10_of_the_rate_per_s": {"ωB97M-V": -7.0, "PBE0-D3(BJ)": -4.6, "r²SCAN-D4": -3.6, "ωB97M(2)": -7.6, "CCSD(T)": -5.5}, "spread_across_methods_in_powers_of_ten": 3.9, "in_ωB97M-V": {"set_by": "the saddle", "ΔH_kJ_per_mol": 182, "log10_of_the_prefactor_of_exp(−ΔH/RT)_per_s": 13.1}}, "300 °C": {"log10_of_the_rate_per_s": {"ωB97M-V": -3.4, "PBE0-D3(BJ)": -1.5, "r²SCAN-D4": -0.6, "ωB97M(2)": -3.9, "CCSD(T)": -2.1}, "spread_across_methods_in_powers_of_ten": 3.2, "in_ωB97M-V": {"set_by": "the saddle", "ΔH_kJ_per_mol": 181, "log10_of_the_prefactor_of_exp(−ΔH/RT)_per_s": 13.1}}, "400 °C": {"log10_of_the_rate_per_s": {"ωB97M-V": -0.9, "PBE0-D3(BJ)": 0.8, "r²SCAN-D4": 1.5, "ωB97M(2)": -1.3, "CCSD(T)": 0.2}, "spread_across_methods_in_powers_of_ten": 2.8, "in_ωB97M-V": {"set_by": "the saddle", "ΔH_kJ_per_mol": 181, "log10_of_the_prefactor_of_exp(−ΔH/RT)_per_s": 13.2}}}, "species": [{"species": "AsH2(vinyl)", "name": "vinylarsine", "formula": "C2H5As", "spin": "singlet", "starts_relaxed": {"by the learned potential": 32, "by DFT, until clearly higher": 4}, "in_PBE0-D3(BJ)": {"bonds_to_the_centre": [{"ligand": "H", "count": 2, "distances_Å": {"As–H": 1.522}, "bond_order": 0.97, "relaxed_force_constant_N_per_m": 277, "ligand's_intrinsic_charge_e": -0.02}, {"ligand": "vinyl", "count": 1, "distances_Å": {"As–C": 1.943}, "bond_order": 0.99, "relaxed_force_constant_N_per_m": 265, "ligand's_intrinsic_charge_e": -0.17}], "angles_degrees": {"C–As–H": [96], "H–As–H": [91]}, "centre's_charge_e": {"intrinsic": 0.21, "Bader": 0.86}, "dipole_moment_D": 0.78, "highest_filled_level_eV": -7.49, "orbital_gap_eV": 7.13, "zero_point_energy_kJ_per_mol": 151.6, "entropy_at_298_K_J_per_mol_K": 294, "strongest_harmonic_infrared_bands_[cm⁻¹,km/mol]": [[744, 28], [809, 25], [990, 50], [1027, 27], [2178, 211]], "atoms_Å": "As 0.000 0.000 0.000; H -1.038 -1.008 0.472; H -0.476 1.013 1.031; C 2.652 -0.893 0.558; C 1.451 -0.704 1.084; H 3.475 -1.285 1.146; H 2.862 -0.665 -0.482; H 1.263 -0.939 2.127"}}, {"species": "AsH", "name": "arsenic monohydride", "formula": "HAs", "spin": "triplet", "⟨S²⟩_in_ωB97M-V": 2.004, "spins_tried": ["singlet", "triplet"], "starts_relaxed": {"by the learned potential": 18, "by DFT, until clearly higher": 2}, "in_PBE0-D3(BJ)": {"bonds_to_the_centre": [{"ligand": "H", "count": 1, "distances_Å": {"As–H": 1.528}, "bond_order": 1.0, "relaxed_force_constant_N_per_m": 274, "ligand's_intrinsic_charge_e": -0.01}], "centre's_charge_e": {"intrinsic": 0.01, "Bader": 0.28}, "centre's_intrinsic_spin_population": 2.05, "dipole_moment_D": 0.14, "highest_filled_level_eV": -6.99, "orbital_gap_eV": 4.14, "zero_point_energy_kJ_per_mol": 12.9, "entropy_at_298_K_J_per_mol_K": 208, "strongest_harmonic_infrared_bands_[cm⁻¹,km/mol]": [[2162, 119]], "atoms_Å": "As 0.000 0.000 0.000; H -1.428 -0.419 0.349"}}, {"species": "C2H4", "name": "ethylene", "formula": "C2H4", "smiles": "C=C", "spin": "singlet"}], "notes_on_the_results": {"doubts": ["In ωB97M-V, the saddle is a mixture of spins (⟨S²⟩ is 0.34, against 0.00 for a pure singlet), and its energy isn't corrected for that."]}, "run_times": ["search over shapes, conformers and spins, with the learned potential OrbMol-v2, 3 runs (2 to 8 atoms): 13 to 28 s each on 4 vCPUs (AMD EPYC).", "PBE0-D3(BJ) relaxations and vibrations, in the DFT code, 3 runs (2 to 8 atoms): 10 to 113 s each on 4 vCPUs (AMD EPYC).", "single points in four functionals, with PBE0's charges and bond orders, in the DFT code, 4 runs (2 to 8 atoms): 10 to 88 s each on 4 vCPUs (AMD EPYC).", "CCSD(T) in a triple-zeta basis, and MP2 in a quadruple-zeta one, in the DFT code, 2 runs (8 atoms): 18 to 21 s each on 8 vCPUs (AMD EPYC).", "CCSD(T) in a triple-zeta basis, and MP2 in a quadruple-zeta one, in the DFT code, 2 runs (2 to 6 atoms): 4 to 5 s each on 4 vCPUs (AMD EPYC).", "search for the saddle point, with the learned potential OrbMol-v2 (8 atoms): 115 s on 4 vCPUs (AMD EPYC).", "PBE0-D3(BJ) saddle search and vibrations, in the DFT code (8 atoms): 304 s on 4 vCPUs (AMD EPYC)."]}